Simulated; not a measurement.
{"material": "amorphous SiO₂/largely crystalline HfO₂ with an oxide layer of 50% Hg and 50% Yb", "family": "dipole layers between amorphous silica and largely crystalline hafnia", "design": {"dopant": "Yb", "codopant": "Hg", "share": 50}, "added_cations_1e14_per_cm2": {"Hg": 3.63, "Yb": 3.63}, "method": "Learned potentials made this structure. NEP89 quenched the two films, and PET-MAD relaxed them, and then, with every mass set to 25 u, melted the middle of the stack at 5000 K, held it at 3200 K for 4.5 ps, cooled it to 1400 K in 9 ps and then to 100 K, and relaxed it. r²SCAN in VASP at 420 eV (PAW, Γ point, dipole correction) then relaxed it for up to 12 steps, towards 0.12 eV/Å. Atoms tagged 0 stayed where the potentials put them, and those tagged 2 moved as one body. A threshold shift is the vacuum step of a blank, which is the same stack with a layer of HfO₂, less this stack's. The learned potential is poor for open 4f shells, so it melted Lu in place of Yb, and only the DFT relaxation tells the two apart. There Yb is trivalent, with its 4f electrons held in the core, so their levels are left out of the gap. Our DFT code has no PAW file of Eu, Gd or Yb with 4f in the core, so VASP calculated these cells. The undoped ones are our DFT code's.", "check_against_measurements": "This method missed its check: for six elements, differences between mean shifts were 0.32 V off, where 0.25 was allowed and predicting no change gives 0.44. That supports a large change's direction, and not its size. The other quantities are unchecked. No measured shift was compared for Hg. No measured shift was compared for Yb.", "limits": "There is no silicon channel, gate metal or fixed charge, and the layer was put at the interface by hand. The potentials have no explicit long-range electrostatics. PET-MAD's energies favour large dipoles more than r²SCAN's do, so it probably exaggerates differences between layers. The slab's free faces can set its gap. The melt's height is fixed by an assumed volume for each oxide, which the added thickness mostly repeats.", "note": "This is one small glass. Its step scatters from glass to glass by 0.6 to 1.2 V, depending on the layer, so only the mean of many is a prediction. A state's shares are of its weight inside VASP's PAW spheres, and another division would give other shares.", "zero_of_the_shifts": "The blank only adds HfO₂ to HfO₂, which should shift nothing, yet its vacuum step lies 0.26 ± 0.05 V from that of the stack with no layer, for an unknown cause. So the zero of these shifts is unsure by about that much, and those from the blank were mostly more negative than the measured ones.", "left_out_of_the_mean_because": "the gap was under 0.2 eV", "r2SCAN": {"vacuum_step_hafnia_less_silica_eV": -1.39, "slab_gap_eV": 0.07, "highest_filled_state_shares": {"O": 0.74, "Si": 0.0, "Hf": 0.06, "Yb": 0.03, "Hg": 0.18}, "lowest_empty_state_shares": {"O": 0.78, "Si": 0.0, "Hf": 0.05, "Yb": 0.02, "Hg": 0.16}, "threshold_shift_V": 0.299, "largest_force_left_eV_per_angstrom": 0.301, "dopants": {"Hg": {"effective_coordination_number": 2.65, "oxygen_bond_angstrom": 2.242, "share_of_its_oxygens_on_Si": 0.46, "share_of_its_oxygens_on_Hf": 0.77}, "Yb": {"effective_coordination_number": 4.99, "oxygen_bond_angstrom": 2.199, "share_of_its_oxygens_on_Si": 0.31, "share_of_its_oxygens_on_Hf": 0.62}}, "Si_O_Si_bridges": 42, "oxygens_on_one_Si": 12, "O_O_bonds": 0}, "structure_from_the_learned_potentials": {"cell_angstrom": [10.5, 10.5, 29.0], "elements": "O O O Si O O Si Si O O O O O O Si O O Si Si O O O Si O O Si Si Si Si O O O Si Si O O O O O O O O O Si O Si O O O O O O Si Si Si O Si O Si O Si O O Si O Si Si O O O O O O O Hf Hf O O O Hf O O O Hf O Hf Hf O O O O Hf O Hf O O Hf O Hf O Hf O O Hf O Hf O O O O O O Hf O O O O Hf Hf Hf O O O O O Hf O Hf O O O Hf Hf Hf O O Hf O Hf O O O O O Yb Hg Hg O Hg Hg O O O O O Yb O Yb O Yb O O", "tags": "010101000100110001111001111100000010100001110011001100111000000011110011212111122111122221111111211112222122122221112211222111121211211221221121111111111111111111", "positions_angstrom": [[1.491, 1.993, 8.747], [2.171, 4.38, 10.135], [9.067, 2.102, 5.241], [3.693, 9.988, 10.998], [9.126, 8.83, 7.399], [9.189, 6.119, 18.101], [10.117, 4.784, 8.123], [3.852, 3.66, 6.41], [1.049, 8.034, 7.465], [3.838, 8.438, 10.434], [8.272, 7.332, 5.398], [5.706, 0.946, 7.968], [7.735, 1.904, 9.842], [0.355, 10.204, 8.59], [5.2, 6.271, 7.025], [8.322, 10.027, 5.203], [3.523, 3.583, 7.97], [0.99, 0.725, 9.628], [2.801, 9.438, 15.92], [4.64, 2.498, 14.239], [9.229, 7.795, 12.36], [2.605, 4.09, 5.498], [10.39, 8.672, 8.401], [2.332, 0.066, 10.281], [8.023, 4.522, 14.086], [8.726, 1.524, 11.119], [6.679, 9.857, 10.976], [8.354, 2.974, 13.784], [1.323, 4.971, 5.872], [8.034, 4.657, 5.595], [4.728, 7.453, 6.019], [4.507, 6.543, 8.472], [7.152, 0.854, 8.719], [3.943, 8.838, 6.315], [2.145, 6.844, 9.352], [4.949, 4.838, 6.32], [10.32, 5.132, 9.668], [9.481, 3.463, 7.419], [6.614, 1.457, 5.522], [8.233, 0.871, 7.5], [0.058, 4.29, 5.133], [6.696, 8.579, 11.926], [1.7, 9.423, 14.685], [3.488, 7.689, 9.034], [1.112, 4.947, 7.5], [1.286, 8.006, 5.853], [10.252, 1.151, 10.65], [3.55, 2.392, 10.537], [4.82, 10.1, 5.888], [6.773, 6.34, 7.286], [0.233, 7.34, 19.933], [10.214, 8.081, 9.897], [9.26, 3.594, 5.802], [5.319, 1.043, 6.378], [2.73, 3.048, 9.325], [0.952, 6.498, 11.56], [0.905, 10.188, 13.454], [9.29, 6.03, 7.483], [9.034, 8.709, 5.774], [0.013, 8.662, 5.125], [8.076, 6.075, 6.402], [2.578, 8.879, 5.464], [1.52, 6.485, 5.375], [8.101, 0.973, 5.877], [7.249, 9.885, 9.444], [1.298, 5.716, 10.159], [0.072, 7.914, 11.518], [7.885, 0.243, 11.787], [3.565, 8.89, 7.894], [4.25, 2.17, 5.982], [3.553, 10.274, 12.573], [8.808, 2.693, 12.222], [6.852, 5.321, 23.169], [4.21, 3.503, 18.706], [4.14, 5.558, 23.269], [4.518, 9.815, 19.422], [1.976, 4.149, 19.874], [10.311, 0.617, 17.184], [3.906, 8.228, 15.805], [4.257, 1.655, 23.308], [8.164, 0.206, 23.311], [8.065, 1.412, 18.498], [10.498, 4.874, 15.976], [5.832, 0.926, 15.2], [9.788, 10.164, 13.802], [6.922, 7.248, 22.482], [1.358, 3.514, 21.7], [5.218, 7.271, 23.702], [10.438, 3.438, 23.288], [6.249, 9.66, 14.297], [3.975, 8.03, 18.691], [3.459, 5.432, 19.387], [3.367, 0.75, 18.862], [7.332, 10.09, 18.052], [8.497, 1.113, 20.952], [5.484, 2.281, 16.862], [9.514, 9.028, 23.104], [7.767, 3.867, 16.902], [6.139, 3.916, 18.12], [7.603, 0.534, 16.226], [9.937, 0.878, 19.343], [7.981, 8.006, 23.875], [8.267, 6.131, 21.338], [9.13, 5.058, 22.862], [5.647, 1.905, 21.875], [3.526, 2.041, 17.405], [2.671, 2.065, 22.227], [4.85, 5.345, 21.454], [5.229, 5.746, 18.253], [2.286, 4.971, 22.706], [2.935, 10.447, 23.468], [8.439, 8.962, 21.394], [6.342, 3.827, 21.72], [2.705, 6.928, 20.529], [9.084, 9.391, 18.857], [6.302, 0.062, 19.778], [10.213, 6.718, 23.348], [4.13, 8.885, 22.938], [5.359, 7.534, 17.172], [8.933, 2.152, 16.822], [4.587, 3.605, 23.783], [5.448, 10.466, 23.428], [7.975, 3.245, 22.767], [10.174, 2.766, 18.377], [7.07, 7.915, 18.303], [8.774, 7.416, 19.564], [5.461, 9.692, 17.421], [9.342, 1.75, 22.645], [9.561, 2.511, 14.819], [0.162, 0.3, 23.256], [3.374, 9.616, 21.113], [8.151, 9.021, 13.517], [6.784, 0.065, 21.803], [1.822, 8.142, 19.015], [2.12, 6.211, 18.102], [2.833, 7.298, 23.164], [1.644, 0.169, 21.735], [2.364, 4.011, 13.354], [1.25, 6.776, 21.957], [5.755, 8.719, 21.535], [0.377, 1.78, 21.074], [0.005, 5.053, 21.359], [0.792, 8.744, 22.071], [6.915, 3.843, 19.883], [3.233, 2.095, 12.636], [4.7, 8.146, 13.438], [9.89, 9.297, 16.251], [5.228, 0.078, 10.742], [3.31, 5.912, 13.219], [5.52, 4.347, 14.802], [2.078, 3.114, 16.668], [7.118, 2.001, 14.122], [6.154, 6.147, 15.783], [8.643, 7.915, 15.197], [1.042, 10.086, 19.81], [8.516, 5.755, 15.876], [0.962, 9.145, 12.143], [1.051, 3.384, 14.886], [3.576, 0.417, 15.916], [0.456, 4.767, 18.092], [1.872, 9.073, 17.219], [1.395, 1.247, 13.39]]}, "structure_after_r2SCAN": {"cell_angstrom": [10.5, 10.5, 29.0], "elements": "O O O Si O O Si Si O O O O O O Si O O Si Si O O O Si O O Si Si Si Si O O O Si Si O O O O O O O O O Si O Si O O O O O O Si Si Si O Si O Si O Si O O Si O Si Si O O O O O O O Hf Hf O O O Hf O O O Hf O Hf Hf O O O O Hf O Hf O O Hf O Hf O Hf O O Hf O Hf O O O O O O Hf O O O O Hf Hf Hf O O O O O Hf O Hf O O O Hf Hf Hf O O Hf O Hf O O O O O Yb Hg Hg O Hg Hg O O O O O Yb O Yb O Yb O O", "tags": "010101000100110001111001111100000010100001110011001100111000000011110011212111122111122221111111211112222122122221112211222111121211211221221121111111111111111111", "positions_angstrom": [[1.491, 1.993, 8.747], [2.174, 4.352, 10.142], [9.067, 2.102, 5.241], [3.676, 9.936, 11.003], [9.126, 8.83, 7.399], [8.802, 5.715, 17.916], [10.117, 4.784, 8.123], [3.852, 3.66, 6.41], [1.049, 8.034, 7.465], [3.765, 8.4, 10.435], [8.272, 7.332, 5.398], [5.706, 0.946, 7.968], [7.7, 1.864, 9.863], [0.401, 10.172, 8.628], [5.2, 6.271, 7.025], [8.322, 10.027, 5.203], [3.523, 3.583, 7.97], [0.991, 0.734, 9.638], [2.556, 9.094, 15.714], [4.373, 2.266, 14.144], [9.124, 7.634, 12.276], [2.605, 4.09, 5.498], [10.39, 8.672, 8.401], [2.316, 0.119, 10.383], [7.709, 4.254, 13.984], [8.694, 1.402, 11.091], [6.642, 9.75, 10.888], [8.084, 2.723, 13.69], [1.323, 4.971, 5.872], [8.034, 4.657, 5.595], [4.728, 7.453, 6.019], [4.507, 6.543, 8.472], [7.152, 0.854, 8.719], [3.943, 8.838, 6.315], [2.122, 6.813, 9.331], [4.949, 4.838, 6.32], [10.313, 5.089, 9.675], [9.481, 3.463, 7.419], [6.614, 1.457, 5.522], [8.233, 0.871, 7.5], [0.058, 4.29, 5.133], [6.603, 8.421, 11.797], [1.488, 9.162, 14.481], [3.459, 7.666, 9.009], [1.112, 4.947, 7.5], [1.286, 8.006, 5.853], [10.231, 1.121, 10.636], [3.564, 2.375, 10.51], [4.82, 10.1, 5.888], [6.773, 6.34, 7.286], [-0.092, 6.874, 19.648], [10.134, 7.991, 9.839], [9.26, 3.594, 5.802], [5.319, 1.043, 6.378], [2.741, 3.04, 9.307], [0.926, 6.463, 11.538], [0.671, 10.048, 13.37], [9.29, 6.03, 7.483], [9.034, 8.709, 5.774], [0.013, 8.662, 5.125], [8.076, 6.075, 6.402], [2.578, 8.879, 5.464], [1.52, 6.485, 5.375], [8.101, 0.973, 5.877], [7.217, 9.84, 9.373], [1.289, 5.678, 10.135], [-0.034, 7.819, 11.438], [7.875, 0.07, 11.713], [3.565, 8.89, 7.894], [4.25, 2.17, 5.982], [3.551, 10.185, 12.594], [8.724, 2.554, 12.197], [6.515, 4.866, 22.904], [3.912, 3.071, 18.533], [3.803, 5.103, 23.004], [4.196, 9.379, 19.214], [1.665, 3.738, 19.643], [10.039, 0.305, 17.04], [3.612, 7.837, 15.549], [3.92, 1.2, 23.044], [7.827, -0.249, 23.046], [7.739, 1.018, 18.299], [10.166, 4.502, 15.899], [5.548, 0.673, 14.984], [9.582, 9.965, 13.783], [6.585, 6.793, 22.218], [1.021, 3.059, 21.435], [4.882, 6.816, 23.437], [10.101, 2.983, 23.024], [6.087, 9.38, 14.167], [3.652, 7.61, 18.458], [3.16, 4.992, 19.169], [3.056, 0.317, 18.666], [6.996, 9.689, 17.834], [8.157, 0.621, 20.696], [5.196, 1.858, 16.695], [9.178, 8.573, 22.84], [7.418, 3.51, 16.695], [5.817, 3.486, 17.92], [7.299, 0.233, 16.059], [9.63, 0.45, 19.135], [7.644, 7.551, 23.611], [7.93, 5.676, 21.073], [8.793, 4.602, 22.598], [5.31, 1.449, 21.611], [3.234, 1.633, 17.242], [2.334, 1.609, 21.962], [4.513, 4.89, 21.19], [4.91, 5.309, 17.985], [1.949, 4.515, 22.441], [2.598, 9.992, 23.204], [8.102, 8.506, 21.129], [6.005, 3.371, 21.456], [2.378, 6.491, 20.286], [8.767, 8.998, 18.605], [5.979, -0.365, 19.538], [9.876, 6.262, 23.084], [3.793, 8.43, 22.674], [5.066, 7.133, 16.996], [8.605, 1.852, 16.677], [4.25, 3.15, 23.519], [5.111, 10.01, 23.164], [7.638, 2.79, 22.502], [9.827, 2.396, 18.231], [6.747, 7.515, 18.118], [8.437, 7.017, 19.353], [5.155, 9.255, 17.22], [9.004, 1.295, 22.381], [9.252, 2.209, 14.741], [-0.175, -0.155, 22.991], [3.018, 9.144, 20.85], [8.005, 8.795, 13.423], [6.447, -0.39, 21.538], [1.53, 7.683, 18.793], [1.827, 5.79, 17.882], [2.496, 6.843, 22.9], [1.307, -0.287, 21.47], [2.116, 3.825, 13.256], [0.913, 6.32, 21.692], [5.418, 8.264, 21.271], [0.036, 1.329, 20.83], [-0.338, 4.592, 21.085], [0.455, 8.289, 21.807], [6.624, 3.401, 19.652], [3.016, 1.952, 12.523], [4.594, 7.912, 13.33], [9.716, 8.918, 16.136], [5.205, -0.0, 10.731], [3.06, 5.722, 13.096], [5.231, 4.128, 14.633], [1.794, 2.686, 16.493], [6.848, 1.706, 13.909], [5.898, 5.93, 15.544], [8.407, 7.607, 15.046], [0.702, 9.638, 19.557], [8.241, 5.446, 15.745], [0.771, 9.125, 12.001], [0.768, 3.105, 14.74], [3.355, 0.042, 15.76], [0.103, 4.434, 18.008], [1.598, 8.663, 16.983], [1.178, 1.091, 13.347]]}, "run_times": ["melt and quench of 2 cells with the learned potential PET-MAD, 64 runs (162 atoms): 2,066 to 5,110 s each on 4 vCPUs (AMD EPYC, Intel Xeon).", "r²SCAN relaxation in VASP, 114 runs (162 atoms): 1,235 to 19,064 s each on 16 vCPUs (AMD EPYC, Intel Xeon).", "HSE06 single point in VASP, 3 runs (162 atoms): 1,603 to 1,974 s each on 16 vCPUs (AMD EPYC)."]}